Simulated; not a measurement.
{"formula": "LaPdGa3", "space_group": "I4mm", "property": "Bader charges", "method": {"name": "r²SCAN, with Bader's analysis of the density", "program": "our DFT code", "known_error": "In our tests on over 100 crystals, our DFT code's and VASP's mean charges of an element differed by 0.01 e in the median, and by about 0.3 e at most, in perchlorates, where our DFT code's match a calculation with all the electrons."}, "notes": ["Sites are numbered by element in the order of the structure's list, and are given only where an element's atoms differ by 0.05 e or more.", "A Bader charge is not an oxidation state: in a salt it's usually smaller, and in an alloy it also counts how the atoms share the space.", "Our own script averages the atoms' charges, and gives any maximum of the density on a bond between two like atoms of a non-metal or metalloid to those atoms.", "Electrons between the atoms, as in an electride, count as an atom's unless the density has a maximum there."], "structure": {"cell": {"a": 4.349, "c": 10.592}, "sites": [["La", "2a", 0, 0, 0], ["Pd", "2a", 0, 0, 0.36], ["Ga", "2a", 0, 0, 0.5945], ["Ga", "4b", 0, 0.5, 0.2425]], "relaxed_in": "r²SCAN", "starting_structure": "a calculated one from the Open Quantum Materials Database"}, "values": {"mean_charges_e": {"La": 1.53, "Pd": -1.08, "Ga": -0.15}, "charges_of_unlike_sites_e": {"Ga1": -0.39, "Ga2": -0.03}, "mean_basin_volumes_Å3": {"La": 22.6, "Pd": 22.3, "Ga": 18.4}}, "ground_state": {"method": "r²SCAN", "program": "our DFT code", "energy_above_hull_meV_per_atom": 19, "magnetic_order": "none"}, "notes_on_the_results": {"notes": ["The remaining notes are on the crystal's structure and ground state.", "The crystal lies 19 meV per atom above another structure of this formula, one built by analogy in space group Cmcm."]}, "run_times": {"this_property": ["Our DFT code, r²SCAN single point with Bader charges (5 atoms, 864 k-points): 22 s on 4 vCPUs (AMD EPYC)."]}}